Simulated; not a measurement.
{"formula": "InAlP2", "space_group": "I-42d", "property": "surface energy and band edges", "of": {"face": "(0 0 1)", "terminations": ["InAl, with 2 P at 1.42 Å beneath it as cut", "2 P, with InAl at 1.42 Å beneath it as cut"]}, "method": {"name": "r²SCAN on a slab", "program": "dft"}, "notes": ["Those differ slightly, which adds to the error of any difference between the runs, and can by itself fail a check.", "The cut breaks 6.2 Al–P (2.37 Å) and 6.2 In–P (2.55 Å) bonds per nm², for the two new faces together.", "The slab's two sides differ, so its energy and stress are their means, and any pair of numbers is in the order of the terminations.", "The slab is bare and stoichiometric. A learned potential (PET-OMat) chose its cut.", "The remaining notes are on the crystal's structure and ground state.", "The gap in r²SCAN is typically 20 to 30% too narrow, by our tests."], "caution": "Some of these results are doubtful; see the notes after them.", "structure": {"cell": {"a": 5.691, "c": 11.327}, "sites": [["In", "4a", 0, 0, 0], ["Al", "4b", 0, 0, 0.5], ["P", "8d", 0.2773, 0.25, 0.125]], "relaxed_in": "r²SCAN", "starting_structure": "a calculated one from the Alexandria database", "slab": {"atoms": 32, "thickness_A": 22.7, "surface_cell": {"a": 5.69, "b": 5.69, "gamma": 90.0}}}, "values": {"mean_surface_energy_J_per_m2": null, "ionisation_energy_eV": null, "electron_affinity_eV": null}, "ground_state": {"method": "r²SCAN", "program": "dft", "energy_above_hull_meV_per_atom": 0, "magnetic_order": "none"}, "notes_on_the_results": {"notes": ["As cut, the slab has an electric field inside, from a polar cut or from charge that passes between its sides, and it wasn't relaxed. Another termination of this face needn't have one. Such a field tilts a slab's levels, and makes its energy depend on its thickness. So its figures are unreliable, and none is given as a value."], "on_the_method": {"known_error": "None applies, since it gives no value."}}, "run_times": {"this_property": ["The learned potential PET-OMat, first guess at the structure, which DFT may not use (8 atoms): 9 s on 4 vCPUs (AMD EPYC).", "The learned potential PET-OMat, screening and relaxations of candidate slabs, 4 runs (at most 128 atoms): from 45 s (1 face) to 3.6 min (13 faces) on 16 vCPUs, summing to 6.4 min.", "r²SCAN relaxation in a fixed cell, 4 runs (cell with vacuum): from 13 s (24 atoms, 9 k-points, 4 steps) to 52 s (64 atoms, 6 k-points, 6 steps) on 16 vCPUs (AMD EPYC), summing to 2.3 min.", "r²SCAN single point, 8 runs: from 7 s (8 atoms, 54 k-points) to 50 s (8 atoms, 1,200 k-points) on 4 vCPUs (AMD EPYC), summing to 3.0 min.", "r²SCAN single point, 8 runs: from 15 s (32 atoms, 16 k-points, cell with vacuum) to 1.8 min (64 atoms, 49 k-points, cell with vacuum) on 16 vCPUs (AMD EPYC), summing to 5.8 min.", "r²SCAN single point with band energies, 2 runs (cell with vacuum): 41 s (40 atoms, 9 k-points, bands at 20 k-points) and 70 s (64 atoms, 8 k-points, bands at 18 k-points) on 16 vCPUs (AMD EPYC).", "r²SCAN single point with band energies (8 atoms, 75 k-points, bands at 1 k-point): 6 s on 4 vCPUs (AMD EPYC).", "HSE06 single point with band energies (8 atoms, 75 k-points, bands at 3 k-points): 17 s on 16 vCPUs (AMD EPYC).", "HSE06 single point, 3 runs (cell with vacuum): from 90 s (24 atoms, 4 k-points) to 8.4 min (48 atoms, 3 k-points) on 16 vCPUs (AMD EPYC), summing to 18 min.", "r²SCAN relaxation in a fixed cell, 2 runs (4 k-points, cell with vacuum): 4.1 min (64 atoms, 9 steps) and 5.5 min (48 atoms, 16 steps) on 16 vCPUs (AMD EPYC).", "r²SCAN single point, 3 runs (cell with vacuum): from 19 s (48 atoms, 4 k-points) to 87 s (64 atoms, 9 k-points) on 16 vCPUs (AMD EPYC), summing to 2.6 min.", "r²SCAN single point with band energies (64 atoms, 9 k-points, bands at 20 k-points, cell with vacuum): 4.8 min on 16 vCPUs (AMD EPYC).", "Together these used 14 vCPU-hours.", "These runs were for 4 cuts of its faces together."]}}